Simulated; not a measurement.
{"formula": "BiCuSe3", "space_group": "C2/m", "property": "plasma frequency and Fermi velocity", "method": {"name": "r²SCAN+rVV10", "program": "The DFT code and BoltzTraP2 26.3.1", "known_error": "In our tests on 28 metals, its plasma frequencies missed the measured ones by 13% in the median and were mostly too high, most of all in the magnets Fe and FeSn, at 1.7 and 2.6 times the measured."}, "notes": ["BoltzTraP2 interpolated the bands from 614 irreducible k-points. The sums over the Fermi surface are at 300 K, without spin–orbit coupling. The plasma frequency is Drude's, unscreened. All electrons are taken to have one mean free path λ, which isn't calculated. Correlations that make electrons heavier are left out."], "structure": {"cell": {"a": 15.042, "b": 4.71, "c": 7.831, "beta": 106.26}, "sites": [["Bi", "4i", 0.1417, 0, 0.3237], ["Cu", "4i", 0.3419, 0, 0.1136], ["Se", "4i", 0.1776, 0, 0.9791], ["Se", "4i", 0.3373, 0, 0.4369], ["Se", "4i", 0.4958, 0, 0.847]], "relaxed_in": "r²SCAN+rVV10", "starting_structure": "a calculated one from the Alexandria database"}, "values": {"plasma_frequency_eV": 2.15, "rms_fermi_velocity_1e5_m_per_s": 3.88, "resistivity_times_mean_free_path_1e-16_ohm_m2": 45.3, "lowest_plasma_frequency_eV": 0.96, "highest_plasma_frequency_eV": 3.37, "resistivity_times_mean_free_path_along_best_axis_1e-16_ohm_m2": 20.3, "resistivity_times_mean_free_path_along_worst_axis_1e-16_ohm_m2": 183}, "ground_state": {"method": "r²SCAN+rVV10", "program": "dft", "energy_above_hull_meV_per_atom": 137, "magnetic_order": "none"}, "notes_on_the_results": {"notes": ["The plasma frequency is 3.37 eV along b, 1.26 at 7° from the normal to the ab plane and 0.96 at 7° from a, with a root mean square of 2.15. On their own k-mesh, these sums have 0.31 states per eV and atom at the Fermi level.", "The resistivity times λ is 20.3 × 10⁻¹⁶ Ω m² along b, 87.7 at 6° from the normal to the ab plane and 183 at 6° from a, with a harmonic mean of 45.3."]}, "run_times": {"this_property": ["r²SCAN+rVV10 single point with band energies, 5 runs (10 atoms, 200 k-points): from 15 s (bands at 86 k-points) to 27 s (bands at 614 k-points) on 16 vCPUs (AMD EPYC), summing to 1.7 min.", "BoltzTraP2, band interpolation and Boltzmann transport, 3 runs (10 atoms, 3 bands): from 3 s (86 irreducible k-points) to 4 s (614 irreducible k-points) on 4 vCPUs (AMD EPYC), summing to 10 s.", "Together these used 28 vCPU-minutes."]}}